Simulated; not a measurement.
{"formula": "Y4PdAu3", "space_group": "Pmm2", "property": "optical response and colour of a metal", "method": {"name": "r²SCAN", "program": "dft", "known_error": "In our tests on 21 metals, its reflectance near 633 nm missed the measured one by 4 percentage points in the median, but by 19 to 28 in copper, TiN and AuAl₂, and in an earlier test by 38 in VN."}, "notes": ["The spectrum is that of independent particles, without local fields or spin–orbit coupling. The free electrons' damping isn't calculated, but taken as 0.1 eV. The transitions between bands are smeared by 0.1 eV, and their lifetimes, which would smooth peaks and dips, are left out.", "A reflectance is a flat surface's at normal incidence, and the colour is that of its mirror reflection in daylight. They and ε are means over polarisations. The film is free-standing and has that mean ε, and the sunlight is AM1.5G. The sphere is far smaller than the wavelength, and a value for a range is a mean over photon energy.", "r²SCAN puts the filled d bands of Au too high, so any transitions from them begin too low, in a true metal by some tenths of an eV.", "The lowest plasmon is taken as the first energy at which ε₁ rises through zero with an ε₂ under 2, or under 5 if that zero is sharp. The strongest peak of energy loss can lie far higher. Over 8 eV ε₁ often grazes zero, so the plasmon can be many eV wide, and another zero could have counted. Its energy hasn't been tested against measurement."], "structure": {"cell": {"a": 3.755, "b": 4.638, "c": 10.779}, "sites": [["Y", "1a", 0, 0, 0], ["Y", "1b", 0, 0.5, 0.2829], ["Y", "1c", 0.5, 0, 0.5106], ["Y", "1d", 0.5, 0.5, 0.7796], ["Pd", "1a", 0, 0, 0.729], ["Au", "1b", 0, 0.5, 0.5595], ["Au", "1c", 0.5, 0, 0.2318], ["Au", "1d", 0.5, 0.5, 0.0554]], "relaxed_in": "r²SCAN", "starting_structure": "a calculated one from the Alexandria database"}, "values": {"unscreened_plasma_energy_of_free_electrons_eV": 3.77, "least_unscreened_plasma_energy_over_polarisations_eV": 2.9, "polarisation_of_plasmon_and_onset": "along b", "lowest_plasmon_eV": 12.2, "interband_onset_eV": null, "reflectance_percent": {"450 nm": 44, "550 nm": 54, "633 nm": 60, "650 nm": 61}, "permittivity_at_633_nm": {"ε1": -7.6, "ε2": 12}, "interband_ε2": {"0.5 eV": 70, "0.75 eV": 57, "1 eV": 39, "1.25 eV": 29, "1.5 eV": 20, "2 eV": 11, "3 eV": 5.7, "5 eV": 6.2}, "plasmonic_quality_−ε1/ε2_at_633_nm": 0.63, "colour_CIELAB": {"L*": 79, "a*": 0, "b*": 10, "C*": 10}, "sunlight_absorbed_by_an_opaque_piece_percent": 38, "daylight_through_a_10_nm_film_percent": 38, "width_of_hyperbolic_range_eV": 0.0, "absorption_of_a_small_sphere_in_water_um2_per_um3": {"400 to 700 nm": 29, "700 to 1350 nm": 5.5}, "mean_interband_ε2_from_800_to_2500_nm": 41}, "ground_state": {"method": "r²SCAN", "program": "dft", "energy_above_hull_meV_per_atom": 0, "magnetic_order": "none"}, "notes_on_the_results": {"notes": ["The free electrons' plasma energy is 3.77 eV (4.1 along a, 4.2 along b and 2.9 along c). The plasmon is given for light polarised along b, where the crystal conducts best. That polarisation's ε₁ first rises through zero at 2.58 eV, but with an ε₂ of 6.0 that is too damped to count as a plasmon. The lowest zero that is sharp, or has little loss, is the plasmon at 12.20 eV.", "For light polarised along b, the ε₂ of the transitions between bands is already over 1 at 0.3 eV, the lowest energy that is looked at, so no onset is given. A clear window, in which it stays under 1 just above the plasmon, is looked for only where the plasmon lies under 5 eV.", "At 633 nm, by axis, ε is −8.6 + 12i along a, −3.9 + 9.1i along b and −10 + 15i along c. Depending on the polarisation, it reflects 64% along a, 52% along b and 66% along c, a contrast of 14 points.", "The absorption of a small sphere of it in water has no strong, clear peak between 0.5 and 5 eV, but rises to 61 μm² per μm³ by 5 eV. The sphere's plasmon needs ε₁ near −3.5 and a small ε₂.", "From 2.58 eV to 3.63 eV, ε₁ is negative for one polarisation and positive for another, and that is the widest of several such stretches. But to count as hyperbolic it has to be larger in size than ε₂ in both, and no such range is 0.05 eV wide. Within that stretch it comes nearest at 2.99 eV, where ε is −3.4 + 5.8i along a, 3.5 + 6.0i along b and −2.0 + 5.6i along c."]}, "run_times": {"this_property": ["r²SCAN single point with independent-particle optics (8 atoms, 324 k-points, 162-point k-mesh for the optics, 140 bands, k·p interpolation between the k-points): 1.9 min on 4 vCPUs (AMD EPYC)."]}}